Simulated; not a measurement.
{"formula": "Mg3Sb2", "space_group": "P-3m1", "property": "point defect", "of": {"defect": "Zn on Mg's site", "site": ["Mg", "2d", "1/3", "2/3", 0.3666]}, "method": {"name": "r²SCAN+rVV10 supercell at one k-point, searched from several starting structures in PBEsol, corrected for its size, and set against HSE06's band edges", "program": "VASP 6.6.1, with our DFT code for the band edges and the permittivity, and pydefect 0.10.1 for the correction", "known_error": "This sort of defect wasn't checked systematically, but donors' levels deeper than 0.1 eV were 0.4 eV from measured ones on average, and anion vacancies' 0.6 eV; formation energies were 0.5 eV off for Schottky and Frenkel pairs, nearly all in halides, and a like calculation of neutral oxygen vacancies was 0.8 eV off."}, "notes": ["Charges from +2 to −2 were calculated, in a supercell of 50 atoms whose images lie 10.7 Å apart. There, at one mean-value k-point, away from Γ, VASP relaxed 16 defect structures with PBEsol, and then, with r²SCAN+rVV10, the best at each charge that the defect held. A relaxation stops, often at its first step in the second functional, once it is predicted to gain under 4 meV more in the first or 8 meV in the second, and that gain is counted. One that runs out of steps may have up to 50 meV left. The size correction (after Kumagai and Oba) uses a static permittivity of 25 to 27 by axis. Of two sites it is on the one that is lowest at a charge of 0, by 0.89 eV in PBEsol. Its other charges were started only there, and on another site its levels may differ.", "An electron that might trap itself beside it wasn't sought. Only the nearest neighbours are listed, so longer bonds may be left out.", "The remaining notes are on the crystal's structure and ground state.", "A real form can lie above another if it is made at high pressure or temperature. DFT can also misrank two forms, as r²SCAN puts rutile above anatase, and hcp Co above bcc.", "Without spin–orbit coupling, a narrow gap in r²SCAN+rVV10 of a compound of Sb, Te, Hg or Tl can be too wide as well as too narrow.", "With spin–orbit coupling a gap in r²SCAN+rVV10 is usually too narrow, so it needn't be nearer the real one than the gap without."], "caution": "The crystal's structure or ground state is in some doubt; see the notes after the results.", "structure": {"cell": {"a": 4.554, "c": 7.216}, "sites": [["Mg", "1a", 0, 0, 0], ["Mg", "2d", "1/3", "2/3", 0.3666], ["Sb", "2d", "1/3", "2/3", 0.7721]], "relaxed_in": "r²SCAN+rVV10", "starting_structure": "a measured one from the Crystallography Open Database"}, "values": {"host_band_gap_eV": 0.62, "stable_charges": [0], "transition_levels": [], "formation_energy_with_fermi_level_at_valence_band_top_eV": {"0": 0.0}, "formation_energy_with_fermi_level_in_mid_gap_eV": 0.0, "growth_for_these_energies": {"favours_the_defect": "most", "chemical_potentials_from_elements_at_0_K_eV": {"Zn": 0.0, "Mg": -0.74}, "in_equilibrium_with": ["elemental Zn", "solid ZnSb from the Materials Project"]}}, "ground_state": {"method": "r²SCAN+rVV10", "program": "our DFT code", "energy_above_hull_meV_per_atom": 7, "magnetic_order": "none"}, "notes_on_the_results": {"notes": ["Aligned by the mean electrostatic potential, HSE06's valence-band top lies 0.16 eV below r²SCAN+rVV10's, and its conduction-band bottom 0.06 eV below r²SCAN+rVV10's, whose gap is 0.52 eV with the supercell's settings. These values leave out spin–orbit coupling, which narrows the ground state's gap by 0.12 eV. Unless it is said below, a deep level stays put while those edges move, so its depth changes by that edge's shift.", "The defect is neutral at every Fermi level, with no level in the gap.", "At a charge of 0, it has 4 Sb at 2.74 to 2.79 Å and 3 Mg at 3.06 to 3.09 Å, where Mg had 4 Sb at 2.81 to 2.93 Å and 3 Mg at 3.26 Å.", "The remaining notes are on the crystal's structure and ground state.", "The crystal lies 7 meV per atom above another structure of this formula, one from the Materials Project in space group Ia-3."]}, "run_times": {"this_property": ["Our DFT code, r²SCAN single point, 2 runs (5 atoms): 3 s (100 k-points) and 4 s (320 k-points) on 4 vCPUs (AMD EPYC).", "Our DFT code, r²SCAN single point with band energies, 4 runs (5 atoms): from 4 s (240 k-points, bands at 12 k-points) to 7 s (240 k-points, bands at 118 k-points) on 4 vCPUs (AMD EPYC), summing to 23 s.", "Our DFT code, HSE06 single point with band energies (5 atoms, 144 k-points, bands at 2 k-points): 33 s on 16 vCPUs (AMD EPYC).", "Our DFT code, r²SCAN DFPT Γ-point phonons, permittivity and Born charges with their ground state (5 atoms, 144 k-points, 1,152-point k-mesh for the density and further k-points of its own for the field's response): 46 s on 16 vCPUs (AMD EPYC).", "pydefect, finite-size charge corrections, 12 runs: 1 to 3 s each on 4 vCPUs (AMD EPYC), summing to 27 s.", "Its runs, timed or not, include those on the perfect crystal, and any on an element, but not those behind its hull of competing phases."]}}